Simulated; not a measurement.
{"step": "the O vacancy + H₂ → 2 H on its cations", "site": "a vacancy of O", "place": "2.5 Å into the amorphous InGa₃Zn₂O₈ from interface 1, amorphous InGa₃Zn₂O₈ under amorphous HfO₂", "stack": "amorphous HfO₂ on amorphous InGa₃Zn₂O₈", "series": ["the reactions of one O vacancy (at O227, a vacancy of O) in a stack of amorphous HfO₂ on amorphous InGa₃Zn₂O₈, by the reagent", "the step the O vacancy + H₂ → 2 H on its cations, at the O vacancy of amorphous InGa₃Zn₂O₈ in a stack of amorphous HfO₂ on amorphous InGa₃Zn₂O₈, by its depth at interface 1, amorphous InGa₃Zn₂O₈ under amorphous HfO₂", "the O vacancy + H₂ → 2 H on its cations, at the vacancy that O227 leaves in a stack of amorphous HfO₂ on amorphous InGa₃Zn₂O₈, and in stacks made from the same glass, by the channel's share of In among In and Ga"], "model": "The clean cell has 260 atoms and is 11.0 × 11.0 Å in the plane. It repeats 14 Å of amorphous InGa₃Zn₂O₈ and 12 Å of amorphous HfO₂, with no vacuum. The periodic stack has 14 Å of amorphous InGa₃Zn₂O₈ and 12 Å of amorphous HfO₂, with two abrupt interfaces and no hydrogen. Both glasses were melted and quenched together, with walls to keep their cations from mixing, on the learned potential NEP89, and then annealed on the learned potential PET-MAD, while a restraint kept the layers from polarising along the normal. This one was chosen from 8 that r²SCAN relaxed, by their energies, gaps, built-in fields and odd coordinations. It was quenched as InGaZnO₄, and Ga then replaced half of the In, evenly in depth and on the sites with fewer neighbours. r²SCAN aged it by keeping whichever of 601 local disturbances lowered it, and relaxed its atoms and its period at a fixed area. The glass rearranged on that replacement, with atoms moving by up to 2.3 Å, so a site may have other neighbours than in the InGaZnO₄ stack. It is one model of many possible local structures.", "method": "Plane-wave PAW DFT in our DFT code, with waves that fade out about a cutoff of 510 eV and end at 561, the one k-point (¼, ¼, ¼) and 0.01 eV of Gaussian smearing. A model of springs sketched routes for this step, with its possible partners and the sides from which they meet. A learned potential followed those, and proposed 2 routes. The meta-GGA r²SCAN took a single point at each one's top, and relaxed the ends of each, with all atoms free in a fixed lattice. It ran a climbing-image nudged elastic band of five inner images on 1 of them. The screened hybrid HSE06 then relaxed that route's ends and band again. The values in the double range-separated hybrid HISS are single points on HSE06's structures. The values in r²SCAN+rVV10 and the GGA RPBE are single points on r²SCAN's structures. The periodic images of each stage's fitted dipole are removed by this study's own model of layered dielectrics. Every functional's start, top and end were solved with a search for lower electronic states. This is one step at one site of one model, and another mechanism can be lower. The energies have no vibrations, tunnelling or temperature.", "known_errors": "Against 10 measured activation energies of H₂'s reaction with dangling bonds and of the H's loss, with zero-point terms, HSE06 was 0.35 eV off on average (16% of their size). That missed our marks, but beat predicting no change between like cases. The others' mean misses were: HISS 0.36 eV (17%), r²SCAN 0.39 eV (18%). At the Si and Ge of a channel, its barriers counted from H₂ in the gas were on average 0.33 eV too low (21%), and its energies to free an H atom 0.48 eV too high (18%). Some of the measured barriers count from H₂ dissolved in the oxide, which could move that first error by 0.1 eV (6%) either way. Those are all in Si, SiGe, SiC or SiO₂, and no other material's, passivant's or step's energy was checked. In 162 cases drawn at random, a wider search from another seed found a top over 0.1 eV lower in r²SCAN for 11, by up to 1.05 eV (65% of its barrier). In 124 cases, VASP's r²SCAN barrier on the same structures differed by 0.01 eV on average (0.9%). A site alone was relaxed once from the clean stack's structure, with no search for lower forms. ", "notes": ["The two paths differ in whether Ga20–H262 changes, so some of the functionals' spread may come from that."], "conventions": "The reaction energy is the end's less the start's. Each is this route's own local minimum, with the reactants or the products side by side, and their lowest form can lie well under it. Atoms keep their numbers in the clean stack, but for added ones and the site's own H, which follow those, and z runs across the layers. Each near atom is given in one periodic image, so a bond may cross the cell's edge. An IAO charge is an atom's charge in our DFT code's intrinsic atomic orbitals.", "bonds_in_HSE06": {"broken": ["Ga12–In26", "H261–H262"], "formed": ["Ga12–H261", "Ga12–H262", "In26–H261", "O109–Hf147"]}, "barrier_eV": {"HSE06": 1.41, "HISS": 1.4, "r²SCAN": 1.44, "r²SCAN+rVV10": 1.45, "RPBE": 1.54}, "reverse_barrier_eV": {"HSE06": 1.4, "HISS": 1.54, "r²SCAN": 1.4, "r²SCAN+rVV10": 1.38, "RPBE": 1.2}, "reaction_energy_eV": {"HSE06": 0.01, "HISS": -0.15, "r²SCAN": 0.05, "r²SCAN+rVV10": 0.07, "RPBE": 0.34}, "eV over the neutral site alone and H₂ in the gas": {"start": {"HSE06": 0.48, "HISS": 0.4, "r²SCAN": 0.4, "r²SCAN+rVV10": 0.28, "RPBE": 0.89}, "top": {"HSE06": 1.89, "HISS": 1.8, "r²SCAN": 1.85, "r²SCAN+rVV10": 1.73, "RPBE": 2.43}, "end": {"HSE06": 0.49, "HISS": 0.26, "r²SCAN": 0.45, "r²SCAN+rVV10": 0.35, "RPBE": 1.23}}, "agreement_of_the_functionals": {"spread_of_the_barrier": "0.14 eV, or 10% of HSE06's barrier", "all_give_the_reaction_energy_one_sign": false}, "paths": {"HSE06": {"distance_along_it_angstrom": [0.0, 0.7, 2.15, 3.9, 5.29, 6.17, 7.16], "uncorrected_energy_eV": [0.0, 0.09, 0.43, 0.84, 1.41, 0.3, 0.0], "lengths_angstrom": {"Ga12–In26": [2.78, 2.78, 2.81, 2.85, 3.4, 3.53, 3.48], "Ga12–H261": [2.82, 3.09, 2.31, 1.82, 1.83, 1.98, 1.79], "Ga12–H262": [2.65, 2.51, 2.21, 2.07, 1.72, 1.53, 1.63], "Ga21–H261": [4.05, 3.96, 3.08, 2.44, 2.53, 2.63, 2.73], "In26–H261": [3.62, 3.42, 3.01, 2.91, 2.16, 1.69, 1.77], "O109–Hf147": [2.86, 2.83, 2.61, 2.51, 2.48, 2.47, 2.5], "H261–H262": [0.75, 0.74, 0.75, 0.79, 0.91, 1.8, 2.22]}}, "r²SCAN": {"distance_along_it_angstrom": [0.0, 1.02, 2.62, 4.06, 5.38, 6.38, 7.29], "uncorrected_energy_eV": [0.0, 0.03, 0.57, 0.87, 1.45, 0.28, 0.04], "lengths_angstrom": {"Ga12–In26": [2.78, 2.78, 2.81, 2.85, 3.38, 3.51, 3.45], "Ga12–H261": [2.8, 2.87, 2.22, 1.81, 1.82, 1.91, 1.75], "Ga12–H262": [2.65, 2.68, 2.14, 2.08, 1.72, 1.54, 1.64], "Ga20–H262": [4.85, 5.11, 3.94, 3.0, 3.08, 2.71, 1.94], "Ga21–H261": [4.04, 3.51, 3.04, 2.45, 2.52, 2.67, 2.72], "In26–H261": [3.6, 3.22, 3.0, 2.89, 2.17, 1.7, 1.79], "O109–Hf147": [2.85, 2.81, 2.59, 2.51, 2.49, 2.48, 2.52], "H261–H262": [0.75, 0.74, 0.75, 0.79, 0.91, 1.9, 2.23]}}}, "hydrogen's_vibrations_in_r²SCAN": {"moving_atoms_with_all_others_held": ["H261", "H262"], "harmonic_modes_per_cm": {"start": [375, 412, 465, 576, 644, 4272], "top": ["630i", 398, 964, 1237, 1305, 2017], "end": [552, 691, 916, 1017, 1588, 1865], "H₂ in the gas": [4437]}, "zero_point_energy_to_add_eV": {"barrier": {"H": -0.051, "D": -0.036}, "top_over_H₂_in_the_gas": {"H": 0.09, "D": 0.07}, "reverse_barrier": {"H": -0.044, "D": -0.031}, "reaction_energy": {"H": -0.007, "D": -0.005}}}, "rates": {"about": "Estimates as (kT/h) exp(−barrier/kT), with any zero-point term above, and with no entropy or tunnelling. They are for atoms that already lie as at that end, so the supply of a reactant isn't in them. A barrier under 0.15 eV has none, nor has a path with no top between its ends, or an end that is held or that lies over a dip. The isotope ratio is from the harmonic partition functions of the modes above. An error of 0.1 eV is a factor of 18 at 125 °C, and of 6 at 400 °C.", "forward at 125 °C": {"log10_per_second": {"HSE06": -4.3, "HISS": -4.2, "r²SCAN": -4.7, "r²SCAN+rVV10": -4.8, "RPBE": -5.9}, "spread_in_decades": 1.7, "rate_over_that_with_D_for_every_moving_H": 2.4}, "forward at 400 °C": {"log10_per_second": {"HSE06": 3.0, "HISS": 3.0, "r²SCAN": 2.7, "r²SCAN+rVV10": 2.7, "RPBE": 2.0}, "spread_in_decades": 1.0, "rate_over_that_with_D_for_every_moving_H": 2.1}, "reverse at 125 °C": {"log10_per_second": {"HSE06": -4.2, "HISS": -6.0, "r²SCAN": -4.2, "r²SCAN+rVV10": -4.0, "RPBE": -1.7}, "spread_in_decades": 4.3, "rate_over_that_with_D_for_every_moving_H": 1.6}, "reverse at 400 °C": {"log10_per_second": {"HSE06": 3.0, "HISS": 1.9, "r²SCAN": 3.0, "r²SCAN+rVV10": 3.1, "RPBE": 4.5}, "spread_in_decades": 2.6, "rate_over_that_with_D_for_every_moving_H": 1.5}}, "electrons_in_HSE06": {"gap of amorphous InGa₃Zn₂O₈, eV": 2.86, "start": {"iao_charges": {"H261": 0.0, "H262": 0.0, "Ga12": 0.67, "Ga21": 1.0, "In26": 0.86}, "localised orbitals over the valence edge of amorphous InGa₃Zn₂O₈": [{"eV": 1.36, "spin": "both", "filling": 1.0, "largest_shares": {"Ga12": 0.25, "In26": 0.18, "O196": 0.1, "O112": 0.07}}]}, "top": {"iao_charges": {"H261": 0.07, "H262": -0.02, "Ga12": 0.95, "Ga21": 1.01, "In26": 0.55}, "localised orbitals over the valence edge of amorphous InGa₃Zn₂O₈": [{"eV": 2.43, "spin": "both", "filling": 1.0, "largest_shares": {"In26": 0.27, "H261": 0.16, "H262": 0.1, "O95": 0.09}}]}, "end": {"iao_charges": {"H261": -0.2, "H262": -0.17, "Ga12": 0.87, "Ga21": 1.03, "In26": 1.06}, "localised orbitals over the valence edge of amorphous InGa₃Zn₂O₈": [{"eV": 0.59, "spin": "both", "filling": 1.0, "largest_shares": {"H262": 0.23, "H261": 0.14, "O237": 0.08, "O212": 0.05}}]}}, "ends_in_HSE06": {"start": [{"atom": "H261", "bonds_angstrom": {"H262": 0.749}}, {"atom": "H262", "bonds_angstrom": {"H261": 0.749}}, {"atom": "Ga12", "bonds_angstrom": {"O196": 1.898, "O212": 1.907, "O112": 1.985, "In26": 2.778}, "bond_angles_degrees": [89.1, 89.5, 99.4, 101.7, 119.5, 156.5]}, {"atom": "Ga21", "bonds_angstrom": {"O85": 1.773, "O213": 1.835, "O197": 1.854, "O251": 1.898}, "bond_angles_degrees": [85.4, 101.5, 104.1, 105.2, 110.2, 142.9]}, {"atom": "In26", "bonds_angstrom": {"O191": 2.098, "O95": 2.173, "O251": 2.282, "O105": 2.393, "Ga12": 2.778}}], "end": [{"atom": "H261", "bonds_angstrom": {"In26": 1.773, "Ga12": 1.786}, "bond_angles_degrees": [156.5]}, {"atom": "H262", "bonds_angstrom": {"Ga12": 1.628}}, {"atom": "Ga12", "bonds_angstrom": {"H262": 1.628, "H261": 1.786, "O212": 1.883, "O196": 1.901, "O112": 1.924}}, {"atom": "Ga21", "bonds_angstrom": {"O85": 1.785, "O213": 1.854, "O197": 1.86, "O251": 1.908}, "bond_angles_degrees": [85.0, 101.1, 101.3, 107.7, 108.9, 144.4]}, {"atom": "In26", "bonds_angstrom": {"H261": 1.773, "O191": 2.081, "O95": 2.13, "O105": 2.158, "O251": 2.204}}]}, "near_atoms_in_HSE06_angstrom": {"start": {"H262": [-1.1, -0.72, 1.18], "H261": [-0.82, -1.36, 1.45], "Ga12": [0.21, -0.84, -1.12], "O85": [-1.39, 1.35, 1.3], "O237": [1.57, 0.74, 1.65], "O212": [1.75, -1.35, -0.11], "Ga21": [-1.17, 2.34, -0.15], "Zn57": [-0.08, 0.88, 2.69], "O112": [1.11, 0.16, -2.58], "O196": [-0.21, -2.67, -1.35], "O197": [-0.12, 2.51, -1.68], "In26": [-2.45, -0.19, -1.55], "Ga20": [1.67, 1.92, -1.8], "O113": [0.75, -2.65, 2.09], "Hf144": [2.16, -1.19, 2.06], "Ga15": [3.08, 1.33, 0.67], "O82": [2.03, 2.89, 0.03], "O218": [3.3, 1.12, -1.21], "O251": [-2.61, 2.08, -1.36], "Zn51": [-1.9, -3.28, -0.29], "Zn41": [-3.35, 1.29, 1.34], "O257": [-2.93, -2.77, 1.18], "O193": [0.99, -0.8, 3.81], "O191": [-3.81, -0.13, 0.04], "O211": [-1.63, 0.92, -3.65], "O213": [-1.45, 4.07, 0.39], "Ga29": [-1.63, 2.66, -3.0], "O117": [-1.79, -1.74, 3.81], "O95": [-3.04, -2.18, -2.21], "Hf178": [0.05, -2.65, 4.02], "O105": [-4.47, -0.12, -2.85], "Ga33": [-0.75, 5.29, -0.8], "Zn47": [-3.41, 0.44, -4.35], "O109": [2.41, 3.93, 3.29], "Hf147": [3.57, -4.67, 2.26]}, "top, those over 0.1 Å from the start": {"H262": [0.0, 0.0, 0.0], "H261": [-0.77, -0.14, -0.47], "Ga12": [0.65, -1.0, -1.24], "O212": [2.01, -1.47, -0.11], "Zn57": [-0.09, 0.76, 2.67], "In26": [-2.67, -0.31, -1.49], "O113": [0.64, -2.49, 2.01], "Hf144": [2.25, -1.24, 2.09], "O218": [3.29, 1.02, -1.19], "O251": [-2.63, 2.19, -1.39], "O257": [-2.85, -2.59, 1.18], "O191": [-4.14, -0.08, 0.07], "O211": [-1.59, 1.07, -3.86], "O117": [-1.72, -1.65, 3.82], "O95": [-3.19, -2.32, -2.27], "O109": [2.5, 4.05, 3.26], "Hf147": [3.51, -4.89, 2.34]}, "end, those over 0.1 Å from the start": {"H262": [0.68, 0.71, -0.35], "H261": [-1.18, -0.3, -1.02], "Ga12": [0.55, -0.74, -1.06], "O85": [-1.37, 1.23, 1.25], "O237": [1.67, 0.69, 1.77], "O212": [1.98, -1.47, -0.07], "Zn57": [-0.07, 0.78, 2.66], "O112": [1.12, 0.1, -2.7], "O196": [-0.16, -2.49, -1.3], "In26": [-2.83, -0.12, -1.66], "Ga20": [1.6, 1.83, -1.72], "O113": [0.66, -2.51, 2.03], "Hf144": [2.26, -1.24, 2.1], "Zn51": [-1.73, -3.16, -0.19], "O257": [-2.81, -2.58, 1.2], "O191": [-4.02, -0.09, 0.05], "O117": [-1.71, -1.67, 3.83], "O95": [-3.12, -2.11, -2.32], "O105": [-4.55, -0.06, -2.95], "O109": [2.51, 4.05, 3.26], "Hf147": [3.53, -4.86, 2.32]}}, "run_times": ["r²SCAN relaxation in our DFT code (260 atoms): 227 s on 16 vCPUs (AMD EPYC).", "r²SCAN single point with a search for lower states in our DFT code, 5 runs (259 to 261 atoms): 201 to 285 s each on 32 vCPUs (AMD EPYC).", "sketches of the reaction's routes from a model of springs: 6 s on 2 vCPUs (AMD EPYC).", "searches for saddles and their ends with a learned potential, and not DFT (261 atoms): 31 s on one shared H100.", "r²SCAN single point in our DFT code, 2 runs (261 atoms): 99 to 103 s each on 16 vCPUs (AMD EPYC, Intel Xeon).", "r²SCAN relaxation of a reaction's end in our DFT code, 5 runs (259 to 261 atoms): 152 to 326 s each on 16 vCPUs (AMD EPYC).", "r²SCAN elastic band in our DFT code (261 atoms): 1,508 s on 32 vCPUs (AMD EPYC).", "HSE06 relaxation in our DFT code (260 atoms): 405 s on 32 vCPUs (AMD EPYC).", "HSE06 single point with a search for lower states in our DFT code (260 atoms): 1,134 s on 32 vCPUs (AMD EPYC).", "HSE06 relaxation of a reaction's end in our DFT code, 3 runs (259 to 261 atoms): 20 to 26 s each on one H200.", "HSE06 elastic band in our DFT code (261 atoms): 204 s on one H100.", "HSE06 single point with a search for lower states in our DFT code, 2 runs (261 atoms): 62 to 69 s each on one H100.", "HSE06 single point with a search for lower states in our DFT code, 2 runs (259 to 261 atoms): 60 to 66 s each on one H200.", "HISS single point with a search for lower states in our DFT code, 2 runs (259 to 261 atoms): 92 to 98 s each on one H200.", "HISS single point with a search for lower states in our DFT code (260 atoms): 1,857 s on 32 vCPUs (Intel Xeon).", "HISS single point with a search for lower states in our DFT code, 2 runs (261 atoms): 86 s each on one H100.", "RPBE single point with a search for lower states in our DFT code, 5 runs (259 to 261 atoms): 104 to 137 s each on 32 vCPUs (AMD EPYC).", "r²SCAN+rVV10 single point with a search for lower states in our DFT code, 5 runs (259 to 261 atoms): 129 to 178 s each on 32 vCPUs (AMD EPYC).", "r²SCAN displacements of hydrogen in our DFT code, 3 runs (261 atoms): 477 to 804 s each on 16 vCPUs (AMD EPYC)."]}